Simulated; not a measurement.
{"formula": "La3IrAg2", "space_group": "Cmmm", "property": "Bader charges", "method": {"name": "r²SCAN, with Bader's analysis of the density", "program": "our DFT code", "known_error": "In our tests on over 100 crystals, our DFT code's and VASP's mean charges of an element differed by 0.01 e in the median, and by about 0.3 e at most, in perchlorates, where our DFT code's match a calculation with all the electrons."}, "notes": ["Sites are numbered by element in the order of the structure's list, and are given only where an element's atoms differ by 0.05 e or more.", "A Bader charge is not an oxidation state: in a salt it's usually smaller, and in an alloy it also counts how the atoms share the space.", "Our own script averages the atoms' charges, and gives any maximum of the density on a bond between two like atoms of a non-metal or metalloid to those atoms.", "Electrons between the atoms, as in an electride, count as an atom's unless the density has a maximum there.", "The values leave out spin–orbit coupling."], "values": {"mean_charges_e": {"La": 1.32, "Ir": -1.92, "Ag": -1.02}, "charges_of_unlike_sites_e": {"Ag1": -0.91, "Ag2": -1.1, "Ag3": -1.04}, "mean_basin_volumes_Å3": {"La": 23.0, "Ir": 29.6, "Ag": 28.5}}, "structure": {"cell": {"a": 5.195, "b": 15.676, "c": 7.637}, "sites": [["La", "4k", 0, 0, 0.2387], ["La", "8n", 0, 0.3212, 0.2215], ["Ir", "4i", 0, 0.1475, 0], ["Ag", "2b", 0.5, 0, 0], ["Ag", "2c", 0.5, 0, 0.5], ["Ag", "4j", 0, 0.1661, 0.5]], "relaxed_in": "r²SCAN", "starting_structure": "a calculated one from the Alexandria database"}, "ground_state": {"method": "r²SCAN", "program": "our DFT code", "energy_above_hull_meV_per_atom": 56, "magnetic_order": "none"}, "run_times": {"this_property": ["Our DFT code, r²SCAN single point with Bader charges (12 atoms, 320 k-points): 18 s on 16 vCPUs (AMD EPYC)."]}}